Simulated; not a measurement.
{"formula": "Bi(BF4)3", "space_group": "P6_3/m", "property": "spin–orbit splittings at the band edges", "method": {"name": "r²SCAN with spin–orbit coupling", "program": "dft", "known_error": "In our tests on 11 semiconductors with no atom heavier than tellurium, r²SCAN's split-off energies were typically 5% under the measured ones (in Carrier and Wei, arXiv:cond-mat/0403409), while its gaps are usually too narrow, and its spin splittings have had only one test against measurement (Sakano et al., arXiv:1205.3005)."}, "notes": ["The bands, and so the gap, were made self-consistent with spin–orbit coupling, with no atom moved.", "The crystal has an inversion, which with time reversal keeps every level twofold, so no band's spins are split.", "Coordinates of k are in the reciprocal axes of the conventional cell.", "The remaining notes are on the crystal's structure and ground state.", "Without spin–orbit coupling, the gap in r²SCAN of a compound of Pb, Bi or Po can be far wider than the real one, as it is in PbTe and Bi₂Te₃.", "With spin–orbit coupling a gap in r²SCAN is usually too narrow, so it needn't be nearer the real one than the gap without."], "values": {"r²SCAN_gap_without_the_coupling_eV": 6.76, "r²SCAN_gap_with_the_coupling_eV": 5.14, "valence_top_at": "near k = (0, 0, 0.42)", "conduction_bottom_at": "near k = (0.17, 0.17, 0)", "valence_spin_splitting_meV": 0, "valence_spin_splitting_coefficient_α_eV_Å": 0, "conduction_spin_splitting_meV": 0, "conduction_spin_splitting_coefficient_α_eV_Å": 0}, "structure": {"cell": {"a": 8.947, "c": 5.754}, "sites": [["Bi", "2c", "1/3", "2/3", 0.25], ["B", "6h", 0.3836, 0.0923, 0.25], ["F", "6h", 0.0245, 0.4738, 0.25], ["F", "6h", 0.2123, 0.0115, 0.25], ["F", "12i", 0.2018, 0.7456, 0.5515]], "relaxed_in": "r²SCAN", "starting_structure": "a guess, made by putting other elements into another crystal's structure, and relaxing or resizing it with learned potentials"}, "ground_state": {"method": "r²SCAN", "program": "dft", "energy_above_hull_meV_per_atom": 0, "magnetic_order": "none"}, "notes_on_the_results": {"notes": ["Without the coupling, neither edge is a threefold level that lies clear of the other bands, so no split-off energy is given."]}, "run_times": {"this_property": ["r²SCAN+SOC single point with band energies (32 atoms, 36 k-points, with a search for the band edges over many further k-points): 18 s on 16 vCPUs (AMD EPYC)."]}}